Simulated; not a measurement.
{"formula": "Ba2CrWO6", "space_group": "I4/mmm", "property": "effective masses", "method": {"name": "r²SCAN+U without spin–orbit coupling or phonons, as the bare bands' conductivity masses, averaged over each edge's carriers at 300 K", "program": "The DFT code and BoltzTraP2 26.3.1", "known_error": "We have no test on magnets, whose masses depend strongly on the functional and the U."}, "notes": ["A carrier's mass is the harmonic mean over directions.", "The distance to the next band is the least at one k-point, among the states within 0.1 eV of the edge.", "The masses are averaged over magnetic domains.", "Spin–orbit coupling on its heavy atoms can change the masses markedly.", "The moments are held in their order, which a real crystal may have lost at 300 K. Another order, even of nearly the same energy, can halve or double a heavy mass.", "These masses can depend strongly on the U, and with the same U two codes differed by a quarter in one of our tests. Real carriers in such a crystal may hop as small polarons, which are left out.", "The remaining notes are on the crystal's structure and ground state.", "In our tests on oxides, the gap in r²SCAN with a U missed measured ones by 0.5 eV on average, and was about as often too wide as too narrow.", "r²SCAN+U can choose the wrong magnetic order, or give one to a crystal that really has none."], "caution": "Some of these results are doubtful; see the notes after them.", "structure": {"cell": {"a": 5.611, "c": 8.773}, "sites": [["Ba", "4d", 0, 0.5, 0.25], ["Cr", "2a", 0, 0, 0], ["W", "2b", 0, 0, 0.5], ["O", "4e", 0, 0, 0.2809], ["O", "8h", 0.2566, 0.2566, 0]], "relaxed_in": "r²SCAN+U (U = 1 eV on Cr and 3 eV on W)", "starting_structure": "a calculated one from the Alexandria database"}, "values": {"electron_mass_mₑ": 1.2, "electron_masses_by_direction_mₑ": {"in the ab plane": 1.5, "along c": 0.87}, "electron_density_of_states_mass_mₑ": 1.6, "effective_density_of_conduction_states_at_300_K_per_cm3": 5e+19, "distance_to_the_next_conduction_band_of_its_spin_eV": 0.27, "hole_mass_mₑ": 1.1, "hole_masses_by_direction_mₑ": {"in the ab plane": 5.0, "along c": 0.41}, "hole_density_of_states_mass_mₑ": 3.0, "effective_density_of_valence_states_at_300_K_per_cm3": 1.3e+20, "distance_to_the_next_valence_band_of_its_spin_eV": 1.07}, "ground_state": {"method": "r²SCAN+U", "program": "dft", "energy_above_hull_meV_per_atom": 55, "magnetic_order": "antiferromagnetic"}, "notes_on_the_results": {"notes": ["The gap of these bands, 0.76 eV, is well under HSE06's, 1.71, but HSE06 can overstate the gaps of such compounds, so either may be the nearer.", "The magnetic cell is twice as large as the crystal's primitive cell. That folds the bands, so the next band can be the same one, brought from another wavevector.", "The remaining notes are on the crystal's structure and ground state.", "The lowest calculated mixture of competing phases rests on the fitted energy of W, with which that metal's compounds are usually off by 0.1 eV for each of its atoms, and seldom by over 0.3. Alloys and other metal-rich compounds of W are left out in r²SCAN+U, and one of them might lower the mixture."]}, "run_times": {"this_property": ["r²SCAN+U single point with band energies, 6 runs (20 atoms, 216 k-points, spin-polarised): from 26 s (bands at 42 k-points) to 53 s (bands at 261 k-points) on 16 vCPUs (AMD EPYC), summing to 4.5 min.", "BoltzTraP2, band interpolation and Boltzmann transport (20 atoms, 8 bands, 777 irreducible k-points): 18 s on 4 vCPUs (AMD EPYC).", "Together these used 72 vCPU-minutes."]}}